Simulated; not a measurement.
{"formula": "CaSiN2", "space_group": "Pbca", "property": "point defect", "of": {"defect": "C on N's site", "site": ["N", "8c", 0.1486, 0.7231, 0.0354]}, "method": {"name": "HSE06 supercell at one k-point, with the atoms held where r²SCAN left them after a search in PBEsol, and corrected for its size", "program": "VASP 6.6.1, with our DFT code for the band gap and the permittivities, and pydefect 0.10.1 for the correction", "known_error": "Only two deep acceptors' levels were checked, which were 0.06 and 0.13 eV deeper than measured."}, "notes": ["Each charge's spin was chosen at a k-point that splits degenerate levels, and in PBEsol unless another came close there, so a higher one may be the true one. Only the nearest neighbours are listed, so longer bonds may be left out.", "The remaining notes are on the crystal's structure and ground state.", "A real form can lie above another if it is made at high pressure or temperature. DFT can also misrank two forms, as r²SCAN puts rutile above anatase, and hcp Co above bcc.", "The gap in r²SCAN is typically 20 to 30% too narrow, by our tests."], "caution": "Some of these results are doubtful; see the notes after them.", "values": {"host_band_gap_eV": 4.75, "stable_charges": [1, 0, -1], "transition_levels": [{"charges": "+1/0", "above_valence_band_eV": 1.06, "below_conduction_band_eV": 3.69}, {"charges": "0/-1", "above_valence_band_eV": 1.71, "below_conduction_band_eV": 3.03}]}, "structure": {"cell": {"a": 5.121, "b": 10.196, "c": 14.788}, "sites": [["Ca", "8c", 0.1521, 0.2257, 0.1875], ["Ca", "8c", 0.241, 0.509, 0.5651], ["Si", "8c", 0.1837, 0.23, 0.4373], ["Si", "8c", 0.2272, 0.5163, 0.812], ["N", "8c", 0.0949, 0.5232, 0.2156], ["N", "8c", 0.1486, 0.7231, 0.0354], ["N", "8c", 0.1953, 0.5732, 0.4091], ["N", "8c", 0.2234, 0.1799, 0.8382]], "relaxed_in": "r²SCAN", "starting_structure": "a measured one from the Crystallography Open Database"}, "ground_state": {"method": "r²SCAN", "program": "our DFT code", "energy_above_hull_meV_per_atom": 14, "magnetic_order": "none"}, "notes_on_the_results": {"notes": ["Charges from +1 to −1 were calculated, in a supercell of 128 atoms whose images lie 10.2 Å apart. There, at one mean-value k-point, away from Γ, VASP relaxed twelve defect structures with PBEsol, and then, with r²SCAN, the best at each charge that the defect held. A relaxation stops, often at its first step in the second functional, once it is predicted to gain under 4 meV more in the first or 8 meV in the second, and that gain is counted. One that runs out of steps may have up to 50 meV left. The size correction (after Kumagai and Oba) uses a static permittivity of 10.9 to 17.4 by axis. Of three sites it is on the one that is lowest at a charge of −1, by 0.06 and 0.06 eV in PBEsol. Its other charges were started only there, and on another site its levels may differ. Of the four sites that N has, only three were calculated.", "VASP then ran HSE06 on three of the defect's structures and on the perfect cell, with the atoms held. Those are the states that were stable in r²SCAN or might become so, and the hybrid hasn't tested any other charge. The valence-band top is the perfect cell's highest level, moved by r²SCAN's step from its k-point to the true top, and the gap of 4.7 eV is HSE06's by our DFT code.", "As the Fermi level rises through the gap, the defect's charge goes from +1 to 0, then −1. (+1/0) lies 1.06 eV above the valence-band top and 3.69 eV below the conduction-band bottom. (0/−1) lies 1.71 eV above the valence-band top and 3.03 eV below the conduction-band bottom.", "Counting from the valence-band top, the study from r²SCAN's energies, in the same gap, has (+1/0) at 1.15 eV; (0/−1) at 1.84 eV.", "At a charge of −1, it has 2 Si at 1.79 Å and 2 Ca at 2.46 Å, where N had 2 Si at 1.75 Å and 2 Ca at 2.47 Å. At a charge of 0, with one unpaired electron and 63% of the atoms' spin on one C, it has 2 Si at 1.83 Å and 2 Ca at 2.60 Å, where N had 2 Si at 1.75 Å and 2 Ca at 2.47 Å. At a charge of +1, with two unpaired electrons and 62% of the atoms' spin on one C, it has 2 Si at 1.87 Å and 1 Ca at 2.71 Å, where N had 2 Si at 1.75 Å and 2 Ca at 2.47 Å (of which 1 Ca is now 2.80 Å away).", "HSE06 often makes so wide a gap too narrow, by a few tenths of an eV or, in the widest, by over 2 eV, so levels may lie further from one edge or both than is given, and one just inside the true gap may be missed.", "The remaining notes are on the crystal's structure and ground state.", "The crystal lies 14 meV per atom above another structure of this formula, one from our own calculations in space group P2_12_12_1."]}, "run_times": {"this_property": ["Our DFT code, r²SCAN single point (64 atoms, 16 k-points): 15 s on 16 vCPUs (AMD EPYC).", "Our DFT code, HSE06 single point with band energies (64 atoms, 8 k-points, bands at 1 k-point): 3.4 min on 32 vCPUs (AMD EPYC).", "Our DFT code, r²SCAN single point with band energies (64 atoms, 30 k-points, bands at 4 k-points): 25 s on 16 vCPUs (AMD EPYC).", "Our DFT code, r²SCAN DFPT Γ-point phonons, permittivity and Born charges with their ground state (64 atoms, 16 k-points, further k-points of its own for the field's response): 5.7 min on 16 vCPUs (AMD EPYC).", "pydefect, finite-size charge corrections, 13 runs: 2 to 4 s each on 4 vCPUs (AMD EPYC), summing to 40 s.", "Its runs, timed or not, include those on the perfect crystal, and the semilocal search for the defect's structures."]}}